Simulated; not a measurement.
{"formula": "LiYbAlF6", "space_group": "P-31c", "property": "spin–orbit splittings at the band edges", "method": {"name": "r²SCAN with spin–orbit coupling", "program": "dft", "known_error": "In our tests on 11 semiconductors with no atom heavier than tellurium, r²SCAN's split-off energies were typically 5% under the measured ones (in Carrier and Wei, arXiv:cond-mat/0403409), while its gaps are usually too narrow, and its spin splittings have had only one test against measurement (Sakano et al., arXiv:1205.3005)."}, "notes": ["The bands, and so the gap, were made self-consistent with spin–orbit coupling, with no atom moved.", "The remaining notes are on the crystal's structure and ground state.", "r²SCAN binds trivalent Yb too weakly, by about 0.6 eV for each Yb atom beyond its usual error, and divalent YbCl₂ by 0.4, in our tests against measurement.", "r²SCAN puts ytterbium's filled 4f states too high, so the real gap may be much wider than r²SCAN's.", "With spin–orbit coupling a gap in r²SCAN is usually too narrow, so it needn't be nearer the real one than the gap without."], "structure": {"cell": {"a": 5.019, "c": 9.845}, "sites": [["Li", "2c", "1/3", "2/3", 0.25], ["Yb", "2b", 0, 0, 0], ["Al", "2d", "2/3", "1/3", 0.25], ["F", "12i", 0.0287, 0.3797, 0.6453]], "relaxed_in": "r²SCAN", "starting_structure": "a calculated one from the Materials Project"}, "values": {"r²SCAN_gap_without_the_coupling_eV": 0.25, "r²SCAN_gap_with_the_coupling_eV": 0.0}, "ground_state": {"method": "r²SCAN", "program": "dft", "energy_above_hull_meV_per_atom": 0, "magnetic_order": "none"}, "notes_on_the_results": {"notes": ["With the coupling any gap is under 0.05 eV in this functional, so there are no band edges to tell of."]}, "run_times": {"this_property": ["r²SCAN+SOC single point with band energies (18 atoms, 75 k-points, with a search for the band edges over many further k-points): 1.9 min on 16 vCPUs (AMD EPYC)."]}}